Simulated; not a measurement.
{"property": "adsorption energy beyond DFT", "adsorbate": "TiCl4", "adsorbate_name": "titanium tetrachloride", "adsorbate_formula": "Cl4Ti", "surface": "bare monoclinic HfO₂(-111)", "series": ["Adsorption of compounds of Ti on bare monoclinic HfO₂(-111), changing the ligands", "Adsorption of the compounds MCl4 on bare monoclinic HfO₂(-111), changing the central atom M", "Adsorption of TiCl4 on bare oxides, changing the oxide", "Adsorption of TiCl4 on bare HfO₂, changing its form and face", "Adsorption of TiCl4 on monoclinic HfO₂(-111), changing how the surface is ended"], "definition": "The energy of the slab with one adsorbate, less those of the relaxed clean slab and the free adsorbate, so that a negative one means binding. It has no zero-point, thermal or spin–orbit term.", "slab": "The slab was cut from the bulk crystal, with 3 trilayers, of which the lowest is held. Its back is bare and relaxed. Its cell has 72 O and 36 Hf, and one adsorbate on one side, which is 0.76 per nm².", "structures": "A value beyond DFT is from single points on r²SCAN+rVV10's lattice and structures, and not at its own minimum. The structure with the adsorbate is the lowest found in which it stays whole, from poses that learned potentials proposed. Its Ti is bonded to 1 O of the surface; 3 of its Cl are each bonded to 1 Hf of the surface.", "methods": {"RPA": "Exact exchange and the RPA's correlation on PBEsol's orbitals, with PAW, cutoffs of 570 eV for the orbitals and 200 eV for the response, and the DFT code's own corrections for that cutoff and for the mesh. It takes the whole slab, without spin, in a cell 24 Å high, with the Γ point, and the free adsorbate in a box. rSE adds renormalised single excitations.", "the functionals": "Plane-wave PAW DFT, with a dipole correction and Gaussian smearing of 0.01 eV, extrapolated to none. r²SCAN+rVV10 relaxed the slabs at a cutoff of 570 eV with the Γ point. rev-vdW-DF2, RPBE-D3, HSE06-D3 and ωB97M-V are self-consistent single points on those structures, at 510 eV (570 for ωB97M-V). D3 is the dftd3 library's, with zero damping for RPBE and Becke–Johnson damping for HSE06. The free adsorbate is in a box, at Γ. The DFT code's cutoffs are the middle of a smooth edge, and its single points have its search for lower electronic states. The slab's runs have no spin, and that with the adsorbate was tested for a magnetic state."}, "known_errors": {"beyond DFT": "This sort of face and adsorbate is unchecked against measurements. Against 13 measured energies of small molecules on bare TiO₂, RPA+rSE erred by 0.23 eV (29%) on average, nearly all by binding too strongly, which missed our marks; RPA erred by 0.06 eV (8%) on average, which met our marks; r²SCAN+rVV10 erred by 0.14 eV (18%) in the same cases. rSE can overshoot in bonds to a metal with an empty d shell. In 76 adsorptions on covalent faces, mostly weak ones (with a median of 0.4 eV), correcting a cluster to CCSD(T) moved RPA+rSE by 0.03 eV (6%) on average, and the RPA alone lay 0.09 eV (17%) from the result. In tests of convergence alone, a finer mesh or a higher response cutoff moved the RPA by 0.01 eV (1%) on average.", "the functionals": "Against 25 measured energies of small molecules on bare MgO, TiO₂ and ZnO, r²SCAN+rVV10 passed our check. It missed them by 0.12 eV on average (20% of their mean), always binding too strongly, and changes between like cases by 0.08 eV (23%). The other methods' errors in the energies were 9% in rev-vdW-DF2, 17% in RPBE-D3, 24% in HSE06-D3 and 19% in ωB97M-V. None of those adsorbates had Cl or Ti, so this case counts as unchecked. In 76 adsorptions of molecules on silicon and, less often, its oxide and nitride, mostly weak ones, the mean differences from our values corrected to CCSD(T) were 8% (0.05 eV) for r²SCAN+rVV10, 10% for rev-vdW-DF2, 12% for ωB97M-V, 15% for RPBE-D3 and 17% for HSE06-D3. In 70 random cases, two searches that were at least as thorough as this one differed by over 0.05 eV in five (by up to 1.2 eV, or about 50%), and in a sixth only one of them found a minimum with the molecule whole. So a lower structure is missed in a few per cent or more. In 25 cases, 1.3 to 2 times the area moved the energy by 0.02 eV on average (1%), and 0.19 at most. In 27 cases on nine crystalline faces, a slab half as thick again moved it by 0.01 eV on average (1%) and 0.08 at most, but on rutile TiO₂(110) the thickness moved it by up to 0.3 eV (12%)."}, "adsorption_energy_eV": {"RPA+rSE": -3.11, "RPA": -2.87, "r²SCAN+rVV10": -3.1, "rev-vdW-DF2": -2.56, "RPBE-D3": -2.26, "HSE06-D3": -3.38, "ωB97M-V": -3.31}, "agreement": "All the methods agree on the sign.", "parts_of_RPA+rSE_eV": {"without_correlation": -1.41, "RPA_correlation": -1.46, "single_excitations": -0.24}, "structure": {"about": "In Å, from the slab's nearest atom, with z along the outward normal.", "cell_ang": [[11.87, 0.0, 0.0], [-4.945, 11.033, 0.0], [0.0, 0.0, 30.0]], "adsorbate": ["Ti -0.41 -0.85 1.47", "Cl -2.08 0.84 1.72", "Cl 1.19 -2.76 1.00", "Cl -1.97 -2.55 1.54", "Cl 0.79 -0.26 3.20"], "nearest_atoms_of_the_slab": ["O 0.00 0.00 0.00", "Hf -1.78 1.13 -0.97", "Hf 0.87 -4.04 -1.43", "Hf -2.29 -2.85 -1.22", "O 2.84 -4.54 -0.74", "O -0.32 -2.23 -1.53", "O -2.82 -0.78 -0.77", "O 2.83 -0.69 -0.62", "O -3.49 -4.45 -0.56", "O -2.82 2.98 -0.58", "O 2.11 -2.51 -2.24", "Hf 3.96 -2.62 -0.95", "O -1.04 -4.59 -1.01", "Hf 1.05 -0.71 -1.71", "O -0.36 2.68 -0.93"]}, "run_times": ["the RPA on PBEsol's orbitals, in the DFT code (113 atoms): 79 s on one H200.", "the RPA on PBEsol's orbitals, in the DFT code (108 atoms): 78 s on one H100.", "the RPA on PBEsol's orbitals, for the free adsorbate, in the DFT code (5 atoms): 21 s on one H200."]}